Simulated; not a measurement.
{"formula": "TiCrRuAl", "space_group": "F-43m", "property": "band gap", "method": {"name": "HSE06, without phonons or spin–orbit coupling", "program": "dft", "known_error": "In our tests on 44 magnetic insulators of 3d metals, HSE06 missed the measured gap, mostly an edge of absorption, by 0.7 eV on average, and was usually too wide."}, "notes": ["The least direct gap is taken within one spin.", "HSE06's band edges were sought on its k-mesh, at points where the ground state's bands lie at or near their edges, and where its own levels pointed to a narrower gap. So a place that symmetry doesn't fix is usually taken from those bands, and is only rough.", "HSE06 can open a false gap in a magnetic chalcogenide, pnictide or intermetallic compound of V, Cr, Fe, Co or Ni that is really a metal, or make a real gap far too wide: in one of our tests three times the measured one.", "Coordinates of k are in the reciprocal axes of the conventional cell.", "The remaining notes are on the crystal's structure and ground state.", "r²SCAN can choose the wrong magnetic order, or give one to a crystal that really has none."], "caution": "The crystal's structure or ground state is in some doubt; see the notes after the results.", "values": {"band_gap_eV": 0.66, "gap_type": "between opposite spins", "valence_top_at": "Γ", "conduction_bottom_at": "near k = (0.55, 0.55, 0)", "least_direct_gap_eV": 0.69, "least_direct_gap_at": "Γ"}, "structure": {"cell": {"a": 6.101}, "sites": [["Ti", "4a", 0, 0, 0], ["Cr", "4c", 0.25, 0.25, 0.25], ["Ru", "4d", 0.75, 0.75, 0.75], ["Al", "4b", 0.5, 0.5, 0.5]], "relaxed_in": "r²SCAN", "starting_structure": "a calculated one from the Open Quantum Materials Database"}, "ground_state": {"method": "r²SCAN", "program": "dft", "energy_above_hull_meV_per_atom": 0, "band_gap_eV": 0.17, "magnetic_order": "ferromagnetic"}, "notes_on_the_results": {"notes": ["The valence top is in the majority spin, and the conduction bottom in the other.", "The remaining notes are on the crystal's structure and ground state.", "Calculated moments can open a gap as narrow as this crystal's in one that is really a metal, as r²SCAN's do in TaSe₂, though a real gap may also be wider."]}, "run_times": {"this_property": ["HSE06 single point with band energies, 2 runs (4 atoms, 5×5×5 k-mesh, spin-polarised): 13 s (bands at 4 k-points) and 13 s (bands at 2 k-points) on 16 vCPUs (AMD EPYC).", "HSE06 single point (4 atoms, 5×5×5 k-mesh, spin-polarised): 16 s on 16 vCPUs (AMD EPYC).", "Together these used 11 vCPU-minutes."]}}